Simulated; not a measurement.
{"formula": "SrB2O2(OH)4", "space_group": "C2/c", "property": "electric field gradients and quadrupole couplings", "method": {"name": "r²SCAN", "program": "dft", "known_error": "In our tests on 74 crystals, 83 quadrupole couplings of various elements lay typically 10% from the measured ones, and within 25% four times in five, though small ones can be far off."}, "notes": ["The gradients are for atoms at rest. Vzz is the tensor's principal value of largest size. A coupling is the size of eQVzz/h, for the isotope's tabulated quadrupole moment Q (Stone, IAEA, INDC(NDS)-0833, 2021). A site's number counts its element's sites in the structure's order.", "Our tests had no ²H. Where water or a CH₃, NH₃ or NH₄ group turns, a measured coupling is an average, and can be far smaller.", "The remaining notes are on the crystal's structure and ground state.", "The gap in r²SCAN is typically 20 to 30% too narrow, by our tests."], "caution": "Some of these results are doubtful; see the notes after them.", "structure": {"cell": {"a": 10.483, "b": 9.872, "c": 4.468, "beta": 90.76}, "sites": [["Sr", "4e", 0, 0.2084, 0.25], ["H", "8f", 0.1204, 0.476, 0.1185], ["H", "8f", 0.2053, 0.2729, 0.767], ["B", "8f", 0.2114, 0.0663, 0.6902], ["O", "8f", 0.146, 0.4199, 0.2898], ["O", "8f", 0.1481, 0.1965, 0.7808], ["O", "8f", 0.1707, 0.0435, 0.3811]], "relaxed_in": "r²SCAN", "starting_structure": "a guess, made by putting other elements into another crystal's structure, and relaxing or resizing it with learned potentials"}, "values": {"sites": {"Sr": {"Vzz_1e21_V_per_m2": -4.86, "asymmetry": 0.92, "isotope": "87Sr", "quadrupole_coupling_size_MHz": 35.8, "highest_NQR_line_MHz": 5.54}, "H1": {"Vzz_1e21_V_per_m2": 3.47, "asymmetry": 0.09, "isotope": "2H", "quadrupole_coupling_size_MHz": 0.24, "highest_NQR_line_MHz": 0.185}, "H2": {"Vzz_1e21_V_per_m2": 4.18, "asymmetry": 0.08, "isotope": "2H", "quadrupole_coupling_size_MHz": 0.289, "highest_NQR_line_MHz": 0.222}, "B": {"Vzz_1e21_V_per_m2": -0.38, "asymmetry": 0.9, "Vzz_axis": "at 37° to its shortest bond (to O)", "isotope": "11B", "quadrupole_coupling_size_MHz": 0.372, "highest_NQR_line_MHz": 0.209}, "O1": {"Vzz_1e21_V_per_m2": 10.7, "asymmetry": 0.79, "isotope": "17O", "quadrupole_coupling_size_MHz": 6.6, "highest_NQR_line_MHz": 1.81}, "O2": {"Vzz_1e21_V_per_m2": 13.0, "asymmetry": 0.74, "isotope": "17O", "quadrupole_coupling_size_MHz": 8.03, "highest_NQR_line_MHz": 2.22}, "O3": {"Vzz_1e21_V_per_m2": 8.96, "asymmetry": 0.44, "isotope": "17O", "quadrupole_coupling_size_MHz": 5.55, "highest_NQR_line_MHz": 1.61}}}, "ground_state": {"method": "r²SCAN", "program": "dft", "energy_above_hull_meV_per_atom": 0, "magnetic_order": "none"}, "notes_on_the_results": {"notes": ["By Löwdin's projections, B's p orbital along the axis of Vzz holds 0.60 electrons, and the two across it 0.58 each on average. These counts move charge from anions to cations, so they compare only between sites with like neighbours, and to about 0.03 electron. In our tests an imbalance of under 0.2 electron followed the gradient poorly.", "Where the asymmetry is near 1, Vzz's sign and axis say little."]}, "run_times": {"this_property": ["r²SCAN single point with electric field gradients (26 atoms, 168 k-points): 8 s on 16 vCPUs (Intel Xeon).", "r²SCAN single point (26 atoms, 168 k-points): 13 s on 16 vCPUs (Intel Xeon).", "Together these used 5.6 vCPU-minutes."]}}